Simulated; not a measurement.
{"formula": "Ba2LaNbO6", "space_group": "Pn-3", "property": "phonon spectrum", "method": {"name": "harmonic phonons by finite displacements in r²SCAN", "program": "Our DFT code for the forces and phonopy 4.13 for the interpolation, with our own scripts for the force constants and sums", "known_error": "In our tests of r²SCAN, 11 of 136 crystals with a measured structure had an imaginary mode, and in 7 crystals whose lowest mode was at 20i to 73i cm⁻¹, VASP's lay within 9 cm⁻¹ of it."}, "notes": ["The force constants are from frozen waves at 4 distinct wavevectors, on a superlattice that is at least 17 Å across.", "The LO–TO splitting is from Born charges and ε∞ found by perturbation theory in our DFT code with r²SCAN.", "The zone's boundary is listed only where a wave doubles the cell.", "The dispersion's lines are in the reciprocal axes of the conventional cell, and run from Γ up to the wave that doubles the primitive cell. A point with * is interpolated, which is least sure for the lowest branches, and can make a real mode imaginary. At ζ = 0 the longitudinal modes have their shift for that direction. Only the lowest and the highest modes are listed, and … stands for the rest.", "A negative frequency is an imaginary one.", "The remaining notes are on the crystal's structure and ground state.", "In a wide-gap oxide of Ti, V, Nb, Ta, Mo or W, the gap in r²SCAN is typically 0 to 15% below the measured edge of absorption, by our tests."], "caution": "Some of these results are doubtful; see the notes after them.", "structure": {"origin_choice": 2, "cell": {"a": 8.67}, "sites": [["Ba", "2a", 0.25, 0.25, 0.25], ["Ba", "6d", 0.25, 0.75, 0.75], ["La", "4b", 0, 0, 0], ["Nb", "4c", 0.5, 0.5, 0.5], ["O", "24h", 0.0238, 0.527, 0.772]], "relaxed_in": "r²SCAN", "starting_structure": "a calculated one from the Materials Project"}, "values": {"has_imaginary_modes": true, "most_imaginary_frequency_cm-1": -73, "most_imaginary_at": "Γ", "highest_frequency_cm-1": 776, "optical_frequencies_at_gamma_cm-1": [-73, -73, -73, -26, -26, -25, -25, -25, 24, 24, 24, 53, 53, 53, 67, 67, 67, 73, 73, 73, 80, 80, 80, 83, 83, 83, 92, 92, 92, 103, 103, 103, 107, 107, 107, 120, 120, 120, 132, 132, 132, 138, 138, 138, 140, 140, 140, 146, 146, 146, 164, 169, 169, 177, 177, 177, 178, 186, 186, 186, 188, 188, 188, 206, 206, 209, 209, 209, 249, 289, 289, 289, 314, 314, 314, 319, 319, 319, 320, 320, 320, 338, 338, 338, 360, 360, 360, 381, 386, 403, 403, 406, 406, 452, 452, 452, 452, 452, 452, 459, 460, 460, 462, 462, 462, 503, 503, 504, 504, 504, 667, 667, 667, 758, 758, 758, 776], "frequencies_at_zone_boundary_cm-1": {"X": [-53, -53, -35, -35, 30, 30, 32, 32, 42, 42, 47, 47, 55, 55, 55, 55, 56, 56, 62, 62, 63, 63, 73, 73, 81, 81, 93, 93, 93, 93, 93, 93, 97, 97, 102, 102, 108, 108, 114, 114, 130, 130, 131, 131, 140, 140, 149, 149, 153, 153, 162, 162, 168, 168, 172, 172, 172, 172, 177, 177, 181, 181, 195, 195, 200, 200, 208, 208, 221, 221, 236, 236, 294, 294, 298, 298, 309, 309, 314, 314, 325, 325, 326, 326, 348, 348, 351, 351, 373, 373, 382, 382, 397, 397, 405, 405, 455, 455, 455, 455, 457, 457, 458, 458, 483, 483, 488, 488, 495, 495, 504, 504, 674, 674, 680, 680, 753, 753, 766, 766], "R": [-46, -46, -46, -21, 23, 23, 23, 32, 32, 36, 36, 36, 51, 51, 51, 53, 53, 53, 59, 64, 64, 64, 71, 71, 72, 72, 72, 92, 92, 93, 93, 93, 96, 96, 96, 117, 117, 123, 123, 123, 147, 148, 148, 148, 158, 160, 160, 160, 160, 160, 160, 164, 164, 165, 165, 165, 178, 187, 187, 187, 190, 190, 190, 207, 208, 208, 208, 208, 208, 247, 247, 247, 285, 285, 285, 294, 294, 294, 299, 299, 325, 325, 325, 344, 344, 347, 347, 347, 369, 371, 391, 391, 391, 392, 392, 392, 473, 473, 473, 473, 473, 477, 477, 477, 489, 489, 491, 491, 491, 493, 493, 493, 701, 702, 702, 702, 753, 753, 753, 754], "M": [-35, -35, -5, -5, 9, 9, 34, 34, 36, 36, 45, 45, 47, 47, 54, 54, 55, 55, 60, 60, 67, 67, 71, 71, 83, 83, 91, 91, 92, 92, 97, 97, 97, 97, 103, 103, 114, 114, 119, 119, 129, 129, 135, 135, 151, 151, 151, 151, 163, 163, 164, 164, 166, 166, 169, 169, 177, 177, 183, 183, 190, 190, 192, 192, 208, 208, 211, 211, 225, 225, 240, 240, 284, 284, 292, 292, 299, 299, 307, 307, 328, 328, 334, 334, 344, 344, 350, 350, 372, 372, 393, 393, 394, 394, 394, 394, 454, 454, 458, 458, 474, 474, 474, 474, 490, 490, 491, 491, 495, 495, 495, 495, 689, 689, 689, 689, 757, 757, 757, 757]}, "dispersion_cm-1": {"(ζ, 0, 0)": {"ζ = 0": [-73, -73, -73, -26, -26, -25, -25, 0, 0, 0, 24, 24, 24, 38, 53, 53, 53, 67, 67, 69, 73, 73, 73, 80, 80, 83, 83, 83, 92, 92, 92, 99, 103, 103, "…", 504, 504, 504, 667, 667, 667, 670, 758, 758, 758, 776], "ζ = 1/4*": [-67, -64, -63, -41, -19, 2, 19, 23, 24, 28, 37, 39, 49, 51, 52, "…", 672, 673, 673, 756, 756, 760, 774], "ζ = 1/2": [-53, -53, -35, -35, 30, 30, 32, 32, 42, 42, 47, 47, 55, 55, 55, 55, 56, 56, 62, 62, 63, 63, 73, 73, 81, 81, 93, 93, 93, 93, "…", 504, 504, 674, 674, 680, 680, 753, 753, 766, 766]}, "(ζ, ζ, 0)": {"ζ = 0": [-73, -73, -73, -26, -26, -25, -25, 0, 0, 0, 24, 24, 24, 38, 53, 53, 53, 67, 67, 69, 73, 73, 73, 80, 80, 83, 83, 83, 92, 92, 92, 99, 103, 103, "…", 504, 504, 504, 667, 667, 667, 670, 758, 758, 758, 776], "ζ = 1/4*": [-65, -56, -51, -45, -23, 21, 29, 31, 37, 37, 39, 45, 48, 53, 55, "…", 679, 755, 758, 758, 771], "ζ = 1/2": [-35, -35, -5, -5, 9, 9, 34, 34, 36, 36, 45, 45, 47, 47, 54, 54, 55, 55, 60, 60, 67, 67, 71, 71, 83, 83, 91, 91, 92, 92, "…", 495, 495, 689, 689, 689, 689, 757, 757, 757, 757]}, "(ζ, ζ, ζ)": {"ζ = 0": [-73, -73, -73, -26, -26, -25, -25, 0, 0, 0, 24, 24, 24, 38, 53, 53, 53, 67, 67, 69, 73, 73, 73, 80, 80, 83, 83, 83, 92, 92, 92, 99, 103, 103, "…", 504, 504, 504, 667, 667, 667, 670, 758, 758, 758, 776], "ζ = 1/4*": [-64, -45, -45, -37, -37, 27, 27, 35, 42, 42, 44, 44, 45, 47, 55, 55, 58, 65, 65, 66, 71, 76, "…", 683, 683, 683, 756, 756, 756, 769], "ζ = 1/2": [-46, -46, -46, -21, 23, 23, 23, 32, 32, 36, 36, 36, 51, 51, 51, 53, 53, 53, 59, 64, 64, 64, 71, 71, 72, 72, 72, 91, 91, 93, 93, 93, 96, 96, 96, 117, 117, "…", 493, 493, 493, 701, 702, 702, 702, 753, 753, 753, 754]}}, "density_of_states": {"bin_width_cm-1": 40, "percent_of_modes": [4, 12, 12, 10, 11, 6, 1, 7, 6, 5, 1, 8, 6, 0, 0, 0, 1, 2, 2, 1], "percent_imaginary": 3.8}, "mean_frequency_cm-1": null, "zero_point_energy_meV_per_atom": null, "vibrational_entropy_J_per_K_mol_atoms": null, "isochoric_heat_capacity_J_per_K_mol_atoms": null}, "ground_state": {"method": "r²SCAN", "program": "our DFT code", "energy_above_hull_meV_per_atom": 12, "magnetic_order": "none"}, "notes_on_the_results": {"notes": ["There are imaginary modes at 4 of the 4 wavevectors that were calculated. The lowest calculated mode is 73i cm⁻¹ at Γ. It has 83% of its kinetic energy on O and 17% on Ba. O moves furthest. So the crystal would distort at 0 K, unless zero-point motion prevents it. Heat can make such a structure stable, which harmonic phonons can't show.", "The optical frequencies at Γ are without the shift of the longitudinal modes, which takes none above the highest.", "The sums over the modes don't count as values, since they need every mode to be real. With every imaginary mode, which is 3.8% of all, taken as a real one of the same size, the sums over the zone give a mean frequency of 250 cm⁻¹, a zero-point energy of 46.5 meV per atom, and at 298 K an entropy of 31.0 and a heat capacity of 21.3 J/(K·mol of atoms). The lowest gap in the spectrum runs from 249 to 282 cm⁻¹.", "The remaining notes are on the crystal's structure and ground state.", "The crystal lies 12 meV per atom above another structure of this formula, a measured one (COD 1528503) in space group C2/m."]}, "run_times": {"this_property": ["Our DFT code, r²SCAN single point (40 atoms, 16 k-points): 28 s on 4 vCPUs (Intel Xeon).", "Our DFT code, r²SCAN single point, 51 runs: from 14 s (40 atoms, 16 k-points) to 63 s (80 atoms, 8 k-points) on 16 vCPUs, summing to 32 min.", "Our DFT code, r²SCAN DFPT permittivity and Born charges with their ground state (40 atoms, 3×3×3 k-mesh, further k-points of its own for the field's response): 34 s on 16 vCPUs (Intel Xeon).", "phonopy, phonon spectrum and thermal properties from given force constants (40 atoms): 12 s on 4 vCPUs (Intel Xeon).", "phonopy, phonon density of states from given force constants (40 atoms): 4 s on 4 vCPUs (Intel Xeon).", "phonopy, phonon dispersion from given force constants (40 atoms): 4 s on 4 vCPUs (Intel Xeon).", "Together these used 8.6 vCPU-hours."]}}